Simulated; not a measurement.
{"formula": "CoAsS", "space_group": "Pca2_1", "property": "band gap", "method": {"name": "HSE06, without phonons or spin–orbit coupling, but for the values that name the coupling", "program": "dft", "known_error": "In our tests on eight compounds of Cr, Fe, Co or Ni without moments, HSE06's gap was always wider than the measured one, by 0.5 to 2.3 eV, about as much as it lay above plain r²SCAN's."}, "notes": ["If this gap lies between the filled and the empty d levels of Co, HSE06 may overstate it, since in pyrite it sets such levels over 1 eV farther apart than GW does (Zhang and Jiang, 2021, Front. Chem. 9, 747972).", "HSE06's band edges were sought on its k-mesh, at points where the ground state's bands lie at or near their edges, and where its own levels pointed to a narrower gap. So a place that symmetry doesn't fix is usually taken from those bands, and is only rough.", "Coordinates of k are in the reciprocal axes of the conventional cell.", "The remaining notes are on the crystal's structure and ground state.", "A real form can lie above another if it is made at high pressure or temperature. DFT can also misrank two forms, as r²SCAN puts rutile above anatase, and hcp Co above bcc."], "caution": "The crystal's structure or ground state is in some doubt; see the notes after the results.", "values": {"band_gap_eV": 1.77, "gap_type": "indirect", "valence_top_at": "near k = (0.37, 0.35, 0.03)", "conduction_bottom_at": "Γ", "least_direct_gap_eV": 2.12, "least_direct_gap_at": "near k = (0.06, 0.25, 0)", "band_gap_with_spin_orbit_eV": 1.76}, "measured": ["Measured: band gap 0.6 eV (cobaltite, 298 K).", "Measured: band gap 0.75 eV (cobaltite, 298 K)."], "structure": {"cell": {"a": 5.561, "b": 5.567, "c": 5.556}, "sites": [["Co", "4a", 0.0051, 0.2408, 0], ["As", "4a", 0.1198, 0.6305, 0.1178], ["S", "4a", 0.1175, 0.1307, 0.3808]], "relaxed_in": "r²SCAN", "starting_structure": "a measured one from the Crystallography Open Database"}, "ground_state": {"method": "r²SCAN", "program": "dft", "energy_above_hull_meV_per_atom": 6, "band_gap_eV": 1.11, "magnetic_order": "none"}, "notes_on_the_results": {"notes": ["The gap with spin–orbit coupling is HSE06's, less the 0.01 eV that the coupling takes from the gap in r²SCAN on this structure.", "The remaining notes are on the crystal's structure and ground state.", "The crystal lies 6 meV per atom above another structure of this formula, one from the Materials Project in space group Pmn2_1."]}, "run_times": {"this_property": ["HSE06 single point with band energies (12 atoms, 5×5×5 k-mesh, bands at 8 k-points): 59 s on 16 vCPUs (AMD EPYC).", "r²SCAN+SOC single point with band energies (12 atoms, 54 k-points, with a search for the band edges over many further k-points): 48 s on 16 vCPUs (AMD EPYC).", "Together these used 29 vCPU-minutes.", "Of these, the runs added for a study of the band edges with spin–orbit coupling (methods run: r²SCAN+SOC) used 13 vCPU-minutes.", "A calculation may also rest on runs that weren't added for it."]}}